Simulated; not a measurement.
{"formula": "MgHfNiIr", "space_group": "F-43m", "property": "Mössbauer parameters", "of": {"nucleus": "193Ir"}, "method": {"name": "r²SCAN", "program": "dft", "known_error": "In our tests its isomer shifts missed 7 measured ones by 0.12 mm/s on average, of a range of 2.5, but none was in an alloy."}, "notes": ["The parameters are for atoms at rest. They are calculated with harder PAW data than usual. Velocities are for the γ ray of 73 keV.", "The isomer shift is against Ir metal, from the density at the nucleus by a straight line that is fitted to the measured shifts of 7 sites. So few sites make the known error itself unsure, and five of them are complex ions, which we calculated in salts of our own choice.", "The values leave out spin–orbit coupling."], "values": {"sites": {"Ir": {"isomer_shift_mm_per_s": 1.78, "quadrupole_splitting_mm_per_s": 0}}}, "structure": {"cell": {"a": 6.279}, "sites": [["Mg", "4a", 0, 0, 0], ["Hf", "4b", 0.5, 0.5, 0.5], ["Ni", "4c", 0.25, 0.25, 0.25], ["Ir", "4d", 0.75, 0.75, 0.75]], "relaxed_in": "r²SCAN", "starting_structure": "a calculated one from the Alexandria database"}, "ground_state": {"method": "r²SCAN", "program": "dft", "energy_above_hull_meV_per_atom": 18, "magnetic_order": "none"}, "notes_on_the_results": {"notes": ["By Löwdin's projections, Ir's d orbitals hold 8.25 electrons. These counts move charge from anions to cations, so they compare only between sites with like neighbours, and to about 0.03 electron."]}, "run_times": {"this_property": ["r²SCAN single point with electric field gradients, 2 runs (4 atoms, 800 eV cutoff): 65 s (19×19×19 k-mesh) and 2.1 min (25×25×25 k-mesh) on 4 vCPUs (AMD EPYC).", "r²SCAN single point (4 atoms, 15×15×15 k-mesh): 22 s on 4 vCPUs (AMD EPYC).", "Together these used 14 vCPU-minutes."]}}